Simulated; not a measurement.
{"material": "amorphous Ti₅₉Ba₄₁ oxide", "nominal_atomic_percent": {"Ba": 15.83, "O": 61.39, "Ti": 22.78}, "how_its_cells_were_made": "The learned potential PET-MAD-S 1.6 cooled 6 melts of about 101 atoms (starting temperature 3600 to 4300 K) at 80 to 94 K/ps, with its pressure corrected to DFT's, to 45% of their starting temperature, and then to 300 K in a few ps. VASP, in r²SCAN+rVV10 without spin, then relaxed each glass's atoms and volume at 0 K. Springs kept the hot anions from pairing. So fast a quench leaves more disorder than a real glass has, and the composition may really crystallise or unmix.", "cells": 6, "density": {"method": "The volume that VASP's r²SCAN+rVV10 gave after the learned potential's quench.", "known_error": "It was 4% from the measured density (root mean square) in 45 oxide glasses and dense films.", "g_per_cm3": 4.59}, "thermal_conductivity": {"method": "Calculated by the harmonic theory of Allen and Feldman, in r²SCAN+rVV10 without spin, by our plane-wave PAW DFT code. That relaxed each cell's atoms again at its volume, to 0.003 eV/Å, and found its force constants by perturbation theory, at 500 eV and Γ. They were interpolated to 4×4×4 wavevectors, with the long-ranged forces of the Born charges. A mode's diffusivity sums its couplings to the others by the heat flux, and we gave that sum's delta function a Gaussian's standard deviation of 0.96 to 1 meV, which is four spacings of the lower half of the modes. The modes have Bose–Einstein statistics, and the structure is frozen at every temperature. Anharmonicity, the long free paths of sound waves, any electrons' heat and a film's interfaces are left out.", "known_error": "It usually reads low, and it failed its check on films. For about 55 bulk oxide glasses at room temperature, it gave a median 0.8 of the measured value, and 0.65 to 1.1 for eight in ten. About a quarter of those were measured as diffusivities, which we multiplied by our own heat capacities. For 19 oxide and nitride films the median was 0.8 too, but that range was 0.5 to 1.6, and it predicted the changes between one laboratory's films no better than assuming none. In–Zn and In–Ga–Zn oxides read 0.45 to 0.75, and no oxide of Hf or Zr could be checked. Other temperatures are nearly unchecked, and the cold values can be much lower still, as Si₃N₄'s was at 100 K.", "numerical_tests": "In tests on three to fourteen oxide cells each, other k-points, a higher cutoff or HSE06 moved the value at 300 K by under 2%. Twice the atoms moved Al₂O₃'s by 2%, and SiO₂'s by −1 ± 8%. VASP's force constants, with our own sum, agreed within 3% in two cells.", "cautions": ["Some of these results are doubtful; see the notes after them."], "at_300_k_w_per_m_k": 0.603, "its_standard_error_over_the_cells": 0.009, "by_cell_at_300_k_w_per_m_k": {"1": 0.61, "2": 0.585, "3": 0.618, "4": 0.623, "5": 0.568, "6": 0.612}, "thermal_diffusivity_at_300_k_mm2_per_s": 0.29, "by_temperature_w_per_m_k": {"100 K": 0.334, "150 K": 0.436, "200 K": 0.51, "250 K": 0.563, "300 K": 0.603, "400 K": 0.654, "500 K": 0.683, "600 K": 0.701}, "notes_on_the_results": {"cautions": ["In cells 2, 5 and 6, some interpolated modes away from Γ are imaginary, and are left out."]}}, "minimum_thermal_conductivity": {"method": "Cahill and Pohl's formula, for comparison, with the speeds of sound from Voigt's averages of VASP's r²SCAN+rVV10 elastic constants. For those a learned potential proposed how the ions follow a strain.", "known_error": "For about 75 oxides and nitrides, the value at 300 K was a median 1.0 times the measured one, and 0.7 to 1.6 for eight in ten. Such cells' Young's moduli average about a fifth under the measured ones, so the speeds are probably a tenth low.", "longitudinal_and_transverse_speeds_km_per_s": [4.56, 2.28], "at_300_k_w_per_m_k": 0.76, "at_high_temperature_w_per_m_k": 0.82}, "thermodynamics": {"method": "Our harmonic sums over the same r²SCAN+rVV10 modes of our DFT code, at constant volume.", "known_error": "They weren't checked against measurements. They leave out anharmonicity, expansion, the glass transition and the configurational entropy.", "heat_capacity_j_per_g_k": {"100 K": 0.212, "150 K": 0.301, "200 K": 0.368, "250 K": 0.417, "300 K": 0.453, "400 K": 0.5, "500 K": 0.527, "600 K": 0.543}, "vibrational_entropy_at_300_k_j_per_k_and_mole_of_atoms": 22.6, "zero_point_energy_mev_per_atom": 64.4}, "vibrations": {"method": "Our sums over the same harmonic r²SCAN+rVV10 modes and Allen–Feldman diffusivities of our DFT code, with the cells pooled. A participation ratio is 1 where all atoms share a mode's energy equally.", "known_error": "They weren't checked against measurements. In four cells of various glasses, VASP's wavenumbers agreed within about 5 cm⁻¹ (root mean square). So small a cell describes the lowest band poorly, and overstates a localised mode's participation ratio.", "columns": ["per cent of the modes", "their mean diffusivity in mm²/s", "per cent of the conductivity at 300 K", "their mean participation ratio at Γ", "per cent of the infrared intensity at Γ, by the Born charges of every cell"], "by_wavenumber_per_cm": {"0 to 50": [3.4, 0.637, 9.8, 0.16, 0.2], "50 to 100": [11.0, 0.411, 20.1, 0.18, 1.3], "100 to 150": [9.6, 0.32, 13.3, 0.33, 3.0], "150 to 200": [9.1, 0.256, 9.9, 0.44, 3.8], "200 to 250": [8.6, 0.228, 8.0, 0.41, 3.6], "250 to 300": [8.1, 0.24, 7.6, 0.37, 6.1], "300 to 350": [7.9, 0.262, 7.6, 0.37, 6.7], "350 to 400": [6.9, 0.238, 5.7, 0.34, 6.5], "400 to 450": [5.6, 0.21, 3.7, 0.29, 6.7], "450 to 500": [4.6, 0.176, 2.4, 0.24, 8.1], "500 to 550": [3.8, 0.214, 2.2, 0.23, 7.9], "550 to 600": [3.6, 0.217, 1.9, 0.2, 10.6], "600 to 650": [3.3, 0.244, 1.8, 0.22, 9.9], "650 to 700": [3.2, 0.272, 1.8, 0.24, 10.7], "700 to 750": [3.3, 0.309, 1.8, 0.26, 7.3], "750 to 800": [3.3, 0.243, 1.3, 0.2, 4.3], "800 to 850": [3.4, 0.213, 1.0, 0.16, 2.8], "850 to 900": [1.0, 0.128, 0.2, 0.09, 0.4], "900 to 950": [0.1, 0.029, 0.0, 0.02, 0.1]}}, "dielectric_response": {"method": "Perturbation theory in r²SCAN+rVV10 by our DFT code, on a shifted 2×2×2 mesh, with the ions' part from the harmonic modes at Γ. One soft mode can dominate that part in a cell, so these are medians over every cell.", "known_error": "These weren't themselves checked against measurements. In 356 oxide cells both constants were a median 2% above those of a method in VASP, whose static constant erred by about 25% against measured oxides. That one was 1.6 to 1.8 times too high for five of nine films with much La or Zr, and only 0.4 to 0.6 of the four highest measured constants, those of Nb₂O₅, SrTa₂O₆, LaLuO₃ and a bismuth borate.", "electronic_dielectric_constant": 3.96, "static_dielectric_constant": 17.2, "mean_born_charges_e": {"Ba": 2.83, "O": -2.29, "Ti": 4.2}}, "run_times": ["r²SCAN+rVV10 relaxation, perturbation theory with a field and Allen–Feldman sums in our DFT code, 6 runs (101 atoms): 669 to 796 s each on 16 vCPUs (AMD EPYC)."]}